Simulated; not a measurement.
{"formula": "Ag2HgSiS4", "space_group": "Pmn2_1", "property": "Pockels effect", "method": {"name": "r²SCAN perturbation theory for χ⁽²⁾, the Raman tensors, the Born charges and the vibrations at Γ, in a clamped cell at 0 K and at low optical frequency", "program": "The DFT code, with our own scripts for combining those by Veithen, Gonze and Ghosez's formula", "known_error": "In our tests on three crystals whose gaps in r²SCAN are under 1.5 eV, CdSe's r was 0.9 times the measured one, GaAs's 1.4 times, and CuCl's had the wrong sign."}, "notes": ["r is in Voigt's notation, with x, y and z along a, b and c. Symmetry gives the entries that aren't listed, and all change sign in the inverted crystal.", "Each largest value is over all polarisations of the light and directions of the field. The field's sense, which isn't given, is the one that makes r positive, and its parts' signs follow that.", "A field E changes the refractive index n by −n³rE/2.", "The tests that give the known error had no compound of Hg.", "The values leave out spin–orbit coupling.", "The remaining notes are on the crystal's structure and ground state.", "r²SCAN puts Cu's and Ag's filled d levels too high, so such a compound's gap is typically 0.6 to 1.1 eV too narrow, and can close."], "values": {"largest_r_pm_per_V": 7.29, "largest_n3r_pm_per_V": 135, "largest_n3r_over_the_permittivity_along_the_field_pm_per_V": 10.5, "of_the_largest_r": {"light_polarised": "along c", "field": "along c", "electrons_part_pm_per_V": 3.12, "ions_part_pm_per_V": 4.17, "clamped_permittivity_along_the_field": 12.8, "vibrations_that_give_most": [{"frequency_cm-1": 147, "part_pm_per_V": 1.17, "kinetic_energy": "52% on S, 26% on Ag and 17% on Si"}, {"frequency_cm-1": 28, "part_pm_per_V": 0.81, "kinetic_energy": "47% on Hg and 43% on Ag"}, {"frequency_cm-1": 68, "part_pm_per_V": 0.7, "kinetic_energy": "57% on Ag and 30% on Hg"}]}, "r_pm_per_V": {"r33": -7.29, "r13": 4.85, "r51": 3.51, "r23": 3.18, "r42": 2.65}, "electrons_parts_pm_per_V": {"r33": -3.12, "r13": 1.19, "r51": 1.12, "r23": 1.22, "r42": 1.11}, "ions_parts_pm_per_V": {"r33": -4.17, "r13": 3.66, "r51": 2.39, "r23": 1.95, "r42": 1.54}, "refractive_indices_for_light_polarised": {"along a": 2.567, "along b": 2.521, "along c": 2.646}}, "structure": {"cell": {"a": 7.665, "b": 7.04, "c": 6.636}, "sites": [["Ag", "4b", 0.2412, 0.1707, 0], ["Hg", "2a", 0, 0.3673, 0.4858], ["Si", "2a", 0, 0.6756, 0.9825], ["S", "2a", 0, 0.3913, 0.8726], ["S", "2a", 0, 0.6852, 0.3037], ["S", "4b", 0.2252, 0.827, 0.8778]], "relaxed_in": "r²SCAN", "starting_structure": "a guess, made by putting other elements into another crystal's structure, and relaxing or resizing it with learned potentials"}, "ground_state": {"method": "r²SCAN", "program": "dft", "energy_above_hull_meV_per_atom": 0, "magnetic_order": "none"}, "notes_on_the_results": {"notes": ["The electrons' response keeps r²SCAN's own gap, which is about 0.9 eV on its k-mesh, though a mesh can miss the band edges. The cell is clamped, as above its acoustic resonances, so the part that a piezoelectric strain adds is left out.", "The product n³r is largest for about the same light and field as r.", "The ratio of n³r to the clamped permittivity along the field is largest for about the same light and field as r."]}, "run_times": {"this_property": ["r²SCAN DFPT Raman tensors and χ⁽²⁾ with their ground state (16 atoms, 48 k-points, 448-point k-mesh for the density and further k-points of its own for the field's response): 12 min on 16 vCPUs (AMD EPYC).", "r²SCAN DFPT Γ-point phonons, permittivity and Born charges with their ground state (16 atoms, 72 k-points, 294-point k-mesh for the density and further k-points of its own for the field's response): 4.0 min on 16 vCPUs (AMD EPYC).", "r²SCAN DFPT Γ-point phonons with their ground state (16 atoms, 250 k-points): 3.8 min on 16 vCPUs (AMD EPYC).", "Together these used 5.4 vCPU-hours."]}}